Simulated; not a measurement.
{"formula": "RuAl", "space_group": "Pm-3m", "property": "the elastic constants, and the bulk, shear and Young's moduli", "method": {"name": "small strains, starting from the crystal as relaxed in r²SCAN+D3", "program": "our DFT code", "run_in": "r²SCAN+D3", "as_run": ["Our DFT code strained the relaxed crystal, in r²SCAN+D3."], "in_general": "The cell is strained slightly along each independent direction, its atoms are relaxed, and the elastic constants are read from the stresses, in the ground state's own method and magnetic order. The moduli are Hill's means for a dense polycrystal at 0 K. They say how a perfect crystal gives at first, and nothing of when it yields or breaks. Our DFT code, VASP or ABINIT gives the forces and stresses, and our own scripts fit the constants to them. Outside our DFT code they also relax the atoms, and they correct VASP's stress for its cutoff."}, "notes": ["Our DFT code strained the relaxed crystal, in r²SCAN+D3."], "structure": {"cell": {"a": 2.969}, "sites": [["Ru", "1a", 0, 0, 0], ["Al", "1b", 0.5, 0.5, 0.5]], "relaxed_in": "r²SCAN+D3", "starting_structure": "a measured one from the Crystallography Open Database"}, "values": {"bulk_modulus_in_GPa": 230, "shear_modulus_in_GPa": 121, "Young's_modulus_in_GPa": 309}, "notes_on_the_results": {"notes": ["Elastic constants in GPa (atoms relaxed under strains of about 2%): C₁₁ = 359, C₁₂ = 165, C₄₄ = 140.", "A polycrystal, by Hill's mean: bulk modulus 230 GPa, shear modulus 121 GPa, Young's modulus 309 GPa, Poisson's ratio 0.28."]}, "run_times": {"this_calculation": ["Our DFT code, r²SCAN+D3 relaxation in a fixed cell for the elastic constants, 2 runs (2 atoms, 27×27×27 k-mesh, 1 step): 7 s each on 16 vCPUs (AMD EPYC)."]}}